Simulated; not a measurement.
{"property": "core-level binding energies and their shifts (XPS)", "surface": "bare RuAl(110)", "species": "SiHCl3 (trichlorosilane), after a reaction on the surface. It is split into Cl2Si (bonded to the surface's Ru), H (bonded to the surface's Ru) and Cl (bonded to the surface's Al and Ru). Within the adsorbate 1 Si–H and 1 Si–Cl bonds opened.", "structure_from": "r²SCAN+rVV10 in our DFT code relaxed it, after a search with a learned potential. That search was for the whole adsorbate and met this product on the way, so other products may lie lower, and the barrier to it wasn't calculated. In that functional it lies at -3.54 eV from the clean slab and the free adsorbate.", "series": ["Core levels of the products of the adsorption of the chlorosilanes on bare RuAl(110), changing the number of Cl", "Core levels of the products of the adsorption of SiHCl3 on bare silicides and aluminides, changing the compound"], "slab": "The slab was cut from the bulk crystal, with 4 atomic layers. The lowest 2 are held at the bulk's places. Here its cell has 32 Ru, 32 Al, Si, H and 3 Cl in all, on 1.00 nm², which makes 1.00 of the added species per nm².", "definition": "A binding energy is the energy that takes one electron out of that atom's core shell, with the other electrons relaxed and the nuclei held, as in the main line of an X-ray photoelectron spectrum (XPS). It counts from the Fermi level. For a shift from a gas, the clean face's work function is added. A shift is this line less the other, so that a positive one is a higher binding energy. Its initial-state part is the change in the depth of the shell's Kohn–Sham level without a hole, and its final-state part is the rest, which is negative where the hole is better screened. Satellites, multiplets and vibrations are left out.", "method": "Plane-wave PAW DFT in VASP 6.6.1, in r²SCAN, RPBE and PBEsol, all on that one structure, with a cutoff of 450 eV, real-space projectors, Gaussian smearing of 0.15 eV, a Γ-centred 3×3 mesh, and the Coulomb kernel cut off across the vacuum. The PAW files are Ru, Al_GW, Si_GW, H and Cl_GW. Each energy is the difference of two self-consistent total energies, with and without the hole (ΔSCF). The hole is spherical and has no spin, and the rest of the core is frozen. The runs have no spin. The electron goes to the Fermi level. Our own classical correction, for a charge and its mirror image with the calculated dipole, takes out the repulsion of the hole's periodic images. Charges are Bader's, from critic2, and count the hole's own. They're only a rough guide to a shift, since a hole makes its atom's basin swell, and the border between two atoms of one element moves easily. So a species' gain of Bader electrons overstates what the hole draws from the slab, most of all where its atom is bonded to the surface. A bond here is a distance within about 0.4 Å of the sum of two covalent radii. For H that is 0.3 Å, so a line's fragment may be named without an H that bridges to the surface.", "scale": "The calculation gives only differences, so each functional is made to match one measured line of each element, which no shift depends on: Si 2p3/2 at 107.1 eV in SiH4 gas (our estimate from the 107.3 eV that Ozaki et al., 2016 give for Si 2p, which we take for the doublet's centre); Cl 2p3/2 at 207.39 eV in HCl gas (as given by Beach, 1985); Ru 3d5/2 at 280 eV from the Fermi level in ruthenium (as given by the X-Ray Data Booklet); Al 2p3/2 at 72.7 eV from the Fermi level in aluminium (as given by Preobrajenski et al., 2021).", "known_errors": "Our lab check was on faces of metals, clean and with atoms or small molecules. r²SCAN missed 19 measured shifts of the substrate's own top atoms by 0.07 eV on average, or 20% of their mean size (RPBE by 0.06 eV and PBEsol by 0.06 eV), and by 0.1 at most, and had the right sign in 15 of the 15 of 0.2 eV or more. It missed 34 binding energies by 0.20 eV on average, or 0.05% (RPBE by 0.26 eV and PBEsol by 0.27 eV), and by 0.7 at most. In a change of those from one species or surface to another it missed by 0.29 eV, or 23% of the changes' mean size. That met our own marks. It had no case like this one, with such a species on this sort of substrate, so these values' errors may be larger. The scale of Ru and Al is set in a metallic crystal, and carries over to other materials less well. On such scales r²SCAN's binding energies of gases were off from measurements by -0.1 to +0.1 eV for Sn, -1.2 to -0.3 eV for Ti, -1.1 to -0.3 eV for Cr, +0.3 to +0.4 eV for Fe and +0.2 to +0.9 eV for Co (at most 0.3%), and no other element was tested. A distance between such a line and another element's has that error too, and shifts between like compounds should be surer. On the molecules by which we chose the PAW files, r²SCAN's shifts differed on average from those of all-electron PySCF, whose whole core relaxes, by 0.18 eV for Si (7%; 6 molecules; 0.11 eV in the final-state part alone), 0.09 eV for Cl (3%; 7 molecules; 0.03 eV in the final-state part alone), 0.34 eV for Ru (5%; 3 molecules; 0.07 eV in the final-state part alone) and 0.15 eV for Al (6%; 6 molecules; 0.09 eV in the final-state part alone). In tests on Al, Cu or Ru, a line moved by 0.02 eV on average and 0.07 at most with the holes twice as far apart, at the same coverage (6 holes, in PBEsol); by 0.01 eV on average and 0.02 at most with a finer k-mesh (6 holes, in PBEsol); by 0.04 eV on average and 0.14 at most with a cutoff of 600 eV and exact projectors (6 holes, in r²SCAN). At the top of a tall species the holes' distance moved one by 0.11 eV. No thicker slab of a metal was tested. No shift of a surface species from a free molecule was checked against measurements, and such a one also has the error of the face's vacuum level. The lines are for this coverage, and include the field of the species in the other cells. In three PBEsol tests outside metals, a quarter of the coverage moved a line by 0.14 to 0.37 eV, or 14 to 27% of the species' change to the vacuum level. A line also depends on its structure: bonds 0.02 Å shorter moved one molecule's Hf 4f by 0.22 eV.", "not_calculated": "The lines of 1 further sort of atom in or beside the species.", "substrate": {"about": "Its own lines are of a hole in a supercell of 128 atoms of the bulk crystal, at the slab's calculated lattice. The scales' crystals have lattices of their own, so even a pure metal's line can differ a little from the one that sets its scale.", "binding_energy_eV": {"Ru 3d5/2": {"r²SCAN": 278.67, "RPBE": 278.71, "PBEsol": 278.68}, "Al 2p3/2": {"r²SCAN": 71.62, "RPBE": 71.71, "PBEsol": 71.67}}, "clean_face's_work_function_eV": {"r²SCAN": 4.75, "RPBE": 4.58, "PBEsol": 4.8}, "work_function_with_the_species_in_r²SCAN_eV": 5.27}, "lines": [{"line": "Si 2p3/2", "atom": "Si1", "which_is": "Si in Cl2Si, bonded to 2 Cl, and to 2 Ru of the surface", "atoms_like_it_with_itself": 1, "bond_lengths_ang": {"Cl": [2.09, 2.1], "surface Ru": [2.3, 2.39]}, "height_over_the_clean_face's_outermost_heavy_atom_ang": 1.9, "binding_energy_eV": {"r²SCAN": 100.25, "RPBE": 100.26, "PBEsol": 100.33}, "shifts": [{"from": "free SiHCl3's Si bonded to H and 3 Cl", "eV": {"r²SCAN": -4.55, "RPBE": -4.48, "PBEsol": -4.25}, "initial-state_part_in_r²SCAN_eV": -1.27, "final-state_part_in_r²SCAN_eV": -3.28}], "in_r²SCAN": {"bader_charge_without_and_with_the_hole_e": [1.69, 0.77], "species'_gain_of_bader_electrons_with_the_hole": 1.47, "correction_for_the_hole's_images_already_included_eV": -0.01}}, {"line": "Cl 2p3/2", "atom": "Cl2", "which_is": "Cl, bonded to Al and 2 Ru of the surface", "atoms_like_it_with_itself": 1, "bond_lengths_ang": {"surface Al": [2.43], "surface Ru": [2.44, 2.47]}, "height_over_the_clean_face's_outermost_heavy_atom_ang": 1.9, "binding_energy_eV": {"r²SCAN": 198.84, "RPBE": 198.89, "PBEsol": 198.95}, "shifts": [{"from": "free SiHCl3's Cl bonded to Si", "eV": {"r²SCAN": -3.02, "RPBE": -3.04, "PBEsol": -2.84}, "initial-state_part_in_r²SCAN_eV": 0.37, "final-state_part_in_r²SCAN_eV": -3.39}], "in_r²SCAN": {"bader_charge_without_and_with_the_hole_e": [-0.6, -0.1], "species'_gain_of_bader_electrons_with_the_hole": 0.57, "correction_for_the_hole's_images_already_included_eV": -0.01}}, {"line": "Cl 2p3/2", "atom": "Cl3", "which_is": "Cl in Cl2Si, bonded to Si", "atoms_like_it_with_itself": 2, "bond_lengths_ang": {"Si": [2.1]}, "height_over_the_clean_face's_outermost_heavy_atom_ang": 3.3, "binding_energy_eV": {"r²SCAN": 198.57, "RPBE": 198.6, "PBEsol": 198.6}, "shifts": [{"from": "free SiHCl3's Cl bonded to Si", "eV": {"r²SCAN": -3.29, "RPBE": -3.33, "PBEsol": -3.19}, "initial-state_part_in_r²SCAN_eV": -0.72, "final-state_part_in_r²SCAN_eV": -2.57}], "in_r²SCAN": {"bader_charge_without_and_with_the_hole_e": [-0.75, -0.07], "species'_gain_of_bader_electrons_with_the_hole": 0.75, "correction_for_the_hole's_images_already_included_eV": -0.06}}, {"line": "Ru 3d5/2", "atom": "Ru4", "which_is": "surface Ru bonded to H, 6 Al and 4 Ru, and to Si of the species", "atoms_like_it_with_itself": 1, "bond_lengths_ang": {"H": [1.75], "Al": [2.58, 2.59, 2.6, 2.6, 2.64, 2.65], "Ru": [2.95, 3.02, 3.02, 3.03], "species Si": [2.3]}, "height_over_the_clean_face's_outermost_heavy_atom_ang": 0.1, "binding_energy_eV": {"r²SCAN": 278.96, "RPBE": 278.98, "PBEsol": 278.93}, "shifts": [{"from": "the substrate's own line", "eV": {"r²SCAN": 0.29, "RPBE": 0.27, "PBEsol": 0.24}, "initial-state_part_in_r²SCAN_eV": 0.2, "final-state_part_in_r²SCAN_eV": 0.09}], "in_r²SCAN": {"bader_charge_without_and_with_the_hole_e": [-1.83, -1.69], "correction_for_the_hole's_images_already_included_eV": 0.0}}, {"line": "Al 2p3/2", "atom": "Al5", "which_is": "surface Al bonded to 6 Ru and 3 Al, and to Cl of the species", "atoms_like_it_with_itself": 1, "bond_lengths_ang": {"Ru": [2.53, 2.54, 2.56, 2.57, 2.67, 2.67], "Al": [2.92, 2.96, 2.97], "species Cl": [2.43]}, "height_over_the_clean_face's_outermost_heavy_atom_ang": 0.0, "binding_energy_eV": {"r²SCAN": 72.27, "RPBE": 72.33, "PBEsol": 72.31}, "shifts": [{"from": "the substrate's own line", "eV": {"r²SCAN": 0.66, "RPBE": 0.63, "PBEsol": 0.64}, "initial-state_part_in_r²SCAN_eV": 0.79, "final-state_part_in_r²SCAN_eV": -0.13}], "in_r²SCAN": {"bader_charge_without_and_with_the_hole_e": [1.87, 0.54], "correction_for_the_hole's_images_already_included_eV": 0.0}}, {"line": "Ru 3d5/2", "atom": "Ru6", "which_is": "surface Ru bonded to H, 6 Al and 4 Ru", "atoms_like_it_with_itself": 1, "bond_lengths_ang": {"H": [1.84], "Al": [2.56, 2.56, 2.59, 2.59, 2.6, 2.61], "Ru": [2.95, 3.0, 3.0, 3.0]}, "height_over_the_clean_face's_outermost_heavy_atom_ang": 0.0, "binding_energy_eV": {"r²SCAN": 278.61, "RPBE": 278.64, "PBEsol": 278.62}, "shifts": [{"from": "the substrate's own line", "eV": {"r²SCAN": -0.06, "RPBE": -0.07, "PBEsol": -0.07}, "initial-state_part_in_r²SCAN_eV": 0.07, "final-state_part_in_r²SCAN_eV": -0.13}], "in_r²SCAN": {"bader_charge_without_and_with_the_hole_e": [-1.62, -1.49], "correction_for_the_hole's_images_already_included_eV": 0.0}}, {"line": "Ru 3d5/2", "atom": "Ru7", "which_is": "surface Ru bonded to 6 Al and 4 Ru, and to Si and Cl of the species", "atoms_like_it_with_itself": 1, "bond_lengths_ang": {"Al": [2.56, 2.6, 2.62, 2.67, 2.72, 2.72], "Ru": [2.94, 3.03, 3.09, 3.13], "species Si": [2.39], "species Cl": [2.47]}, "height_over_the_clean_face's_outermost_heavy_atom_ang": 0.2, "binding_energy_eV": {"r²SCAN": 278.98, "RPBE": 279.0, "PBEsol": 278.97}, "shifts": [{"from": "the substrate's own line", "eV": {"r²SCAN": 0.31, "RPBE": 0.29, "PBEsol": 0.28}, "initial-state_part_in_r²SCAN_eV": 0.32, "final-state_part_in_r²SCAN_eV": -0.01}], "in_r²SCAN": {"bader_charge_without_and_with_the_hole_e": [-1.53, -1.41], "correction_for_the_hole's_images_already_included_eV": 0.0}}], "agreement_of_the_functionals": {"shifts_whose_sign_they_agree_on": 6, "shifts_whose_sign_they_disagree_on": 0, "other_shifts_within_0.1_eV_of_zero_in_one_or_more": 1, "their_mean_span": "0.11 eV, or 6% of the shifts' mean size"}, "clean_face's_top_atoms'_binding_energies_in_r²SCAN_eV": ["Ru bonded to 6 Al and 4 Ru, 0.0 Å deep: 278.53", "Al bonded to 6 Ru and 4 Al, 0.0 Å deep: 71.71", "Al bonded to 8 Ru and 6 Al, 2.1 Å deep: 71.68", "Ru bonded to 8 Al and 6 Ru, 2.1 Å deep: 278.81"], "structure": {"about": "In Å, with z along the outward normal. The atoms with lines are numbered, and the rest of the species and the slab's nearest atoms follow.", "cell_ang": [[11.907, 0.0, 0.0], [-5.954, 8.42, 0.0], [0.0, 0.0, 20.0]], "atoms": ["Si1 0.00 0.00 0.00", "Cl2 3.26 -0.77 0.01", "Cl3 0.02 -1.62 1.33", "Ru4 -1.37 -0.04 -1.85", "Al5 3.12 -2.24 -1.93", "Ru6 -4.32 -0.04 -1.89", "Ru7 1.66 -0.02 -1.72", "Cl 0.03 1.60 1.35", "H -2.80 0.22 -0.87", "Ru 4.59 -0.01 -1.89", "Ru 4.63 -4.27 -1.95", "Ru 1.61 -4.28 -1.94", "Ru 1.64 -2.15 -4.01", "Al 0.16 2.05 -1.96", "Al -5.82 -2.12 -1.94", "Al -5.82 2.03 -1.94", "Ru 4.60 -2.15 -4.02", "Al -2.84 2.08 -1.94", "Al -2.84 -2.17 -1.93", "Al -2.86 -0.05 -4.04", "Al 3.11 2.12 -1.96", "Al 0.15 -2.15 -1.94", "Al -5.81 -0.04 -4.03", "Al 0.16 -0.05 -4.00", "Al 3.13 -0.04 -4.01", "Al 3.12 -4.26 -4.03", "Ru -4.32 2.06 -4.03", "Ru -4.32 -2.16 -4.03", "Ru -1.34 -2.15 -4.01", "Ru -1.35 2.06 -4.02", "Ru 1.63 2.05 -4.02"]}, "run_times": ["the ground state of a slab in VASP, in PBEsol and then RPBE and then r²SCAN (69 atoms): 1,051 s on 16 vCPUs (AMD EPYC).", "a core hole of a slab in VASP, in PBEsol and then RPBE and then r²SCAN, 7 runs (69 atoms): 618 to 1,197 s each on 16 vCPUs (AMD EPYC)."]}